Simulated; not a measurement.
{"step": "cyclo[C(CH2CH3)(SiH3)CHCHCHCH]* → cyclo[C(CH2CH3)(SiH2)CHCHCHCH]* + H*", "face": "δ-Ni₂Si(100)", "about": "Part of a network of reactions for the thermal atomic layer deposition of Ni2Si on itself. The slab was cut from the crystal at rev-vdW-DF2's lattice (a = 5.016, b = 3.715, c = 7.040 Å), and is 6.9 Å thick, with its lowest 44% of atoms held and Ni outermost. In rev-vdW-DF2 it had the lowest surface energy, by only 1 to 3%, of 57 endings of 9 low-index faces that aren't polar, each in its smallest cell, at chemical potentials midway between those of the film's equilibria with its two neighbouring solids. In rev-vdW-DF2's tests of this slab with Cl, CO and an adatom, a finer k-mesh than the energies' moved an energy of adsorption by up to 0.007 eV (0.5%), a wider cell (where the site was the same) by 0.009 eV (0.7%), and more held layers by 0.07 eV (5.0%), where the percentages are of those energies' mean size. The film is taken to be this form of the crystal, though it may grow in another, or be amorphous.", "method": "Plane-wave PAW DFT in our DFT code. rev-vdW-DF2 made the structures and vibrations, from starts that learned potentials proposed, and r²SCAN+rVV10, optB88-vdW and RPBE are single points on those structures. optB88-vdW is close kin to rev-vdW-DF2, so their agreement shows little, and RPBE has no dispersion, so it binds large fragments too weakly. A star marks what is adsorbed. Each fragment is alone in its cell on a clean face, where a film that grows is crowded and rough. Energies are electronic, with no zero-point energy unless they say so. The slab is Ni48Si24, with its lowest 32 atoms held, in a cell of 1.05 nm² by 25 Å, with a dipole correction. Its k-mesh is 2×2 shifted for structures and 3×3 for energies, which are extrapolated from a Gaussian smearing of 0.2 eV. Each energy had a search for lower electronic states. rev-vdW-DF2's also tested for a magnet, and the other methods have spin only where it found one. Wavenumbers are with the slab held still, so by the reduced mass the stretch of a bond to one of its atoms is too low, by up to about half where that atom is much the lighter. Reactants and products are each at their lowest found, and apart, from runs that aren't among those timed here. For a metal complex that any cycle doses, a whole silane, H2, O2, O3 and N2O, that is only among the forms in which it lands from the gas. Free molecules and solids were relaxed in rev-vdW-DF2 too, in cells and meshes of their own, and each method has one cutoff for them and the slab. Atoms count as bonded within 1.22 times the sum of their covalent radii plus 0.1 Å, and hollows of different stacking aren't told apart.", "search": "The learned potential PET-MAD began 18 scans and 40 guesses with the bonds half made, and refined the lowest, which it also tried at 24 other places. Another learned potential climbed from 32 copies of the lowest tops. DFT tried 1 of the lowest paths, and a lower one may exist. Moves between sites and conformers are taken to be faster than the step. One calculator jumped between all these structures, which is the likely cause of any warning on its trajectory's energy.", "known_errors": ["Against 15 barriers of small molecules on Ru, Rh, Ir and NiAl, derived from measurements (three are those of functionals that match molecular beams, one of them RPBE), the mean absolute error was 0.41 eV (46% of the mean size) in rev-vdW-DF2, 0.50 (55%) in r²SCAN+rVV10, 0.35 (39%) in optB88-vdW and 0.16 (18%) in RPBE. On average rev-vdW-DF2 put the 7 from the gas 0.56 eV (77%) too low, the 5 splittings on the surface 0.29 eV (31%) too low and the 3 recombinations 0.28 eV (22%) too high. In rev-vdW-DF2, 29 differences between them of over 0.2 eV (0.87 on average) were 58% off, and 86% had the right sign. So rev-vdW-DF2 missed our pass mark (0.2 eV and 25%, with differences under 50% off and 85% right in sign). RPBE met it. Trends between faces are barely tested. No measured case had a halogen, a precursor or a large ligand, or was on Mo or a silicide.", "A random 162 steps were searched again on PET-MAD alone, about three times as hard and from another seed. In rev-vdW-DF2 its top was over 0.1 eV lower (about 14% of a typical barrier) in 24, and that much higher in 11. Only 10 of the lower ones were converged saddles that lead to the products, and those were at most 0.5 eV lower.", "As a test of the program alone, VASP made r²SCAN+rVV10 single points on the same structures for 1099 steps of smaller fragments without spin. Its barriers differed from our DFT code's by a mean 0.004 eV (0.6% of their mean size), and by at most 0.03."], "outcome": "The top is a saddle that was converged on DFT's forces, with a negative curvature along its mode. DFT relaxations from its two sides gave the structures before and after it. Those could stop at 0.05 eV/Å, so either may be a shelf and no true minimum.", "top_above_the_reactants_eV": {"rev-vdW-DF2": 0.02, "r²SCAN+rVV10": 0.01, "optB88-vdW": 0.03, "RPBE": 0.02, "range": "0.02 eV, of values near zero (0.02 eV without RPBE)"}, "top_above_the_free_molecule_eV": {"rev-vdW-DF2": -3.06, "r²SCAN+rVV10": -3.48, "optB88-vdW": -2.84, "RPBE": -1.42, "range": "2.06 eV, 76% of their mean size (0.64 eV without RPBE)", "signs": "agree"}, "reaction_energy_eV": {"rev-vdW-DF2": -0.19, "r²SCAN+rVV10": -0.22, "optB88-vdW": -0.03, "RPBE": -0.11, "range": "0.19 eV, 138% of their mean size (0.19 eV without RPBE)", "signs": "too near zero to tell"}, "rates": {"about": "By transition-state theory, at kT/h over the highest in free energy of the top and the two sides, with no tunnelling, diffusion or count of equivalent paths. Where two fragments meet, a constant is per site, and is to be multiplied by both coverages. The adsorbate's atoms vibrate harmonically on a rigid slab, with imaginary modes and those under 50 cm⁻¹ raised to that, which understates the entropy of what is loosely bound.", "°C": [200, 300, 400], "forward": {"rev-vdW-DF2_zero_point_change_to_the_top_eV": -0.04, "rev-vdW-DF2_prefactor_over_the_top_at_300_°C_per_s": "8.9e+12", "log10_rate_constant_per_s": {"rev-vdW-DF2": [13.0, 13.1, 13.1], "r²SCAN+rVV10": [13.0, 13.1, 13.1], "optB88-vdW": [13.0, 13.1, 13.1], "RPBE": [13.0, 13.1, 13.1], "range": [0.0, 0.0, 0.0], "range_without_RPBE": [0.0, 0.0, 0.0]}}, "backward": {"rev-vdW-DF2_zero_point_change_to_the_top_eV": 0.03, "rev-vdW-DF2_prefactor_over_the_top_at_300_°C_per_s": "1.3e+13", "log10_rate_constant_per_s": {"rev-vdW-DF2": [10.3, 10.9, 11.3], "r²SCAN+rVV10": [10.0, 10.7, 11.1], "optB88-vdW": [12.1, 12.3, 12.5], "RPBE": [11.2, 11.6, 11.9], "range": [2.1, 1.6, 1.4], "range_without_RPBE": [2.1, 1.6, 1.4]}}, "from_the_gas": {"about": "Of an ideal gas that is trapped at every collision, and then either leaves or takes this step, on 15 sites a nm².", "collisions_per_site_and_s_at_10_Pa": [7200.0, 6600.0, 6100.0], "log10_chance_per_collision": {"rev-vdW-DF2": [0.0, 0.0, 0.0], "r²SCAN+rVV10": [0.0, 0.0, 0.0], "optB88-vdW": [0.0, 0.0, 0.0], "RPBE": [0.0, 0.0, 0.0], "range": [0.0, 0.0, 0.0], "range_without_RPBE": [0.0, 0.0, 0.0]}}}, "in_rev-vdW-DF2": {"apart": {"cyclo[C(CH2CH3)(SiH3)CHCHCHCH]*": "Si to 2 Ni; H to 1 Ni (×2); C to 1 Ni (×4)", "cyclo[C(CH2CH3)(SiH2)CHCHCHCH]*": "Si to 3 Ni and 2 Si; H to 1 Ni (×2); C to 1 Ni (×4)", "H*": "H to 2 Ni"}, "along_the_path": {"before": {"eV_against_the_top_on_the_structures_mesh": -0.02, "parting_Si9–H10_Å": 1.79, "bonded": "Si to 2 Ni; H to 1 Ni (×2); C to 1 Ni (×4)"}, "top": {"eV_against_the_top_on_the_structures_mesh": 0.0, "parting_Si9–H10_Å": 2.09, "bonded": "Si to 2 Ni; H to 1 Ni (×2); C to 1 Ni (×4)"}, "after": {"eV_against_the_top_on_the_structures_mesh": -0.01, "parting_Si9–H10_Å": 2.34, "bonded": "Si to 2 Ni; H to 1 Ni and 1 Si; H to 1 Ni; C to 1 Ni (×4)"}}, "at_the_top": {"bonds_to_the_slab_Å": {"Si9–Ni(s)": [2.25, 2.27], "H10–Ni(s)": [1.54], "H12–Ni(s)": [1.59], "C13–Ni(s)": [2.12], "C15–Ni(s)": [2.06], "C17–Ni(s)": [2.12], "C19–Ni(s)": [2.12]}, "own_bonds_Å": {"C1–C5": 1.53, "C5–C8": 1.57, "C8–Si9": 1.93, "Si9–H11": 1.5, "Si9–H12": 1.71, "C8–C13": 1.53, "C13–C15": 1.41, "C15–C17": 1.48, "C8–C19": 1.52, "C17–C19": 1.41}, "bader_charge_e": -0.15, "bader_charges_e": {"C1": 0.03, "C5": 0.05, "C8": -0.59, "Si9": 1.99, "C13": -0.11, "C15": -0.12, "C17": -0.12, "C19": -0.11}, "work_function_eV": {"clean": 4.95, "with_it": 4.16}, "d_band_centre_of_the_bonded_atoms_when_clean_eV": -1.48, "largest_move_of_a_slab_atom_Å": 0.47, "wavenumbers_cm-1": "343i 76 89 120 137 157 182 210 258 298 334 338 371 416 431 454 516 554 587 693 739 744 758 773 778 791 858 882 885 930 970 983 1012 1043 1059 1093 1101 1123 1226 1258 1291 1315 1344 1364 1397 1430 1448 1452 1584 1701 2117 2909 2946 2948 3010 3015 3083 3089 3098 3104", "structure_Å": "C1 0.00 0.00 4.37; H2 0.87 -0.49 3.91; H3 0.10 -0.10 5.46; H4 0.04 1.07 4.14; C5 -1.32 -0.63 3.91; H6 -2.16 -0.06 4.33; H7 -1.40 -1.65 4.30; C8 -1.52 -0.68 2.35; Si9 -0.29 -1.98 1.64; H10 1.23 -0.77 0.88; H11 0.63 -2.42 2.74; H12 -1.27 -3.37 1.63; C13 -2.99 -1.04 2.12; H14 -3.41 -1.96 2.54; C15 -3.72 0.15 1.94; H16 -4.77 0.30 2.18; C17 -2.77 1.25 1.73; H18 -3.04 2.31 1.79; C19 -1.46 0.74 1.82; H20 -0.58 1.36 2.00; Ni(s) 0.68 -1.50 -0.36; Ni(s) -1.05 -3.37 0.06; Ni(s) -3.69 -0.84 0.13; Ni(s) -1.97 1.03 -0.22"}}, "doubts": ["Some of these results are doubtful; see the notes after them."], "notes_on_the_results": {"doubts": ["On PET-MAD the molecule broke as it landed in 15 of 112 tries, so it probably also has a faster way to split than this one."]}, "run_times": ["a search for a fragment's poses with the learned potential PET-MAD (92 atoms): 1,650 s on 16 vCPUs (Intel Xeon).", "a search for a step's saddles with the learned potential PET-MAD (92 atoms): 637 s on 16 vCPUs (AMD EPYC).", "rev-vdW-DF2 search for a saddle and its ends in our DFT code, with the learned potential PET-MAD choosing the steps (92 atoms): 271 s on 16 vCPUs (AMD EPYC).", "rev-vdW-DF2 relaxation of a slab in our DFT code (72 atoms): 23 s on 16 vCPUs (AMD EPYC).", "rev-vdW-DF2 single point on a slab in our DFT code, with a search for lower electronic states, 3 runs (72 to 92 atoms): 17 to 248 s each on 16 vCPUs (AMD EPYC).", "r²SCAN+rVV10 single point on a slab in our DFT code, with a search for lower electronic states, 2 runs (72 to 92 atoms): 100 to 185 s each on 16 vCPUs (AMD EPYC).", "optB88-vdW single point on a slab in our DFT code, with a search for lower electronic states, 2 runs (72 to 92 atoms): 37 to 53 s each on 16 vCPUs (AMD EPYC).", "RPBE single point on a slab in our DFT code, with a search for lower electronic states, 2 runs (72 to 92 atoms): 30 to 38 s each on 16 vCPUs (AMD EPYC).", "searches for saddles and their ends with a learned potential, and not DFT (92 atoms): 17 s on one shared H100.", "rev-vdW-DF2 force constants of an adsorbate by finite differences in our DFT code, 4 runs (92 atoms): 409 to 1,205 s each on 16 vCPUs (AMD EPYC, Intel Xeon)."]}